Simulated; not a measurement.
{"formula": "CaYb(CN2)Cl2", "space_group": "Cm", "property": "refractive index and optical absorption", "method": {"name": "r²SCAN with spin–orbit coupling, by independent particles, with the shift that would give HSE06's gap without the coupling, and without excitons, local fields or phonons", "program": "dft", "known_error": "We have no test on compounds of ytterbium, and in our tests on 54 other crystals with direct gaps over 1.2 eV, it missed the refractive index measured below the gap by 3% on average."}, "notes": ["Each transition is smeared by 0.1 eV, which limits how well an onset is placed.", "HSE06 puts ytterbium's filled 4f levels too high, so a gap that starts from them is too narrow, and far too narrow with the coupling.", "The remaining notes are on the crystal's structure and ground state.", "r²SCAN binds trivalent Yb too weakly, by about 0.6 eV for each Yb atom beyond its usual error, and divalent YbCl₂ by 0.4, in our tests against measurement.", "r²SCAN puts ytterbium's filled 4f states too high, so the real gap may be much wider than r²SCAN's.", "With spin–orbit coupling a gap in r²SCAN is usually too narrow, so it needn't be nearer the real one than the gap without."], "caution": "Some of these results are doubtful; see the notes after them.", "structure": {"cell": {"a": 9.358, "b": 3.964, "c": 6.92, "beta": 98.38}, "sites": [["Ca", "2a", 0, 0, 0], ["Yb", "2a", 0.3717, 0, 0.5439], ["C", "2a", 0.6858, 0, 0.7711], ["N", "2a", 0.5673, 0, 0.8272], ["N", "2a", 0.8045, 0, 0.7147], ["Cl", "2a", 0.0603, 0, 0.4209], ["Cl", "2a", 0.3138, 0, 0.1268]], "relaxed_in": "r²SCAN", "starting_structure": "a calculated one from the Open Quantum Materials Database"}, "values": {"refractive_index_at_long_wavelengths": 1.92, "electronic_permittivity": 3.68, "refractive_index_at_589_nm": 2.02, "refractive_index_at_589_nm_by_polarisation": {"at 26° from c": 1.92, "along b": 1.95, "at 18° from a": 2.19}, "birefringence_at_long_wavelengths": 0.242, "birefringence_at_589_nm": 0.265, "abbe_number": 6.6, "onset_of_direct_absorption_at_1_per_μm_eV": 2.79, "onset_above_band_gap_eV": 0.03, "onset_of_direct_absorption_at_10_per_μm_eV": 2.89, "direct_absorption_at_589_nm_per_μm": 0, "efficiency_of_an_ideal_solar_cell_0.5_μm_thick_by_direct_absorption_percent": 7.2}, "ground_state": {"method": "r²SCAN", "program": "dft", "energy_above_hull_meV_per_atom": 0, "magnetic_order": "none"}, "notes_on_the_results": {"notes": ["The shift to HSE06's gap, of 2.09 eV, is probably set by d or f levels. It would then be false for the other transitions, and this spectrum far from the real one.", "Every transition is moved up by 2.09 eV, which without the coupling would make the least direct gap 3.26 eV, as in HSE06. The coupling narrows r²SCAN's least direct gap by 0.47 eV, to 0.70 eV, which the shift makes 2.79 eV. It narrows r²SCAN's band gap by 0.45 eV, and the same change turns the 3.20 eV in HSE06 into 2.76 eV.", "Up to 10 eV, the mean ε₂, smoothed by 0.1 eV, has peaks of 2.7 at 3.1 eV, 1.2 at 4.4 eV, 0.60 at 5.7 eV and 3.4 at 8.1 eV.", "Sunlight (AM1.5G) offers 3.5 mA/cm² above the band gap of 2.76 eV, of which a film 500 nm thick on a mirror, with no reflection at its front, absorbs 3.2. With only the radiative loss of a perfect absorber with that gap, a film's efficiency would be 7.2%. That is as uncertain as the absorption near the edge.", "Without the coupling, by the same functional and shift, absorption would reach 1 per μm at 3.26 eV, which is 0.06 eV above its band gap of 3.20 eV; the index at 589 nm would be 1.95; the Abbe number would be 14.5; a film's efficiency would be 2.5%.", "Local fields, which are strong in a molecule or a molecular ion, would lower the index most along its bonds, and can halve the birefringence. The shift exceeds the unshifted direct gap with the coupling, so the strength of the absorption near the edge is uncertain. r²SCAN misplaces the f levels of Yb, so the transitions from or to them are unreliable.", "HSE06's own gap with the coupling is 2.60 eV, where this spectrum takes 2.76."]}, "run_times": {"this_property": ["r²SCAN single point (7 atoms, 72 k-points): 12 s on 4 vCPUs (Intel Xeon).", "HSE06 single point with band energies (7 atoms, 162 k-points, bands at 7 k-points): 1.9 min on 16 vCPUs (Intel Xeon).", "r²SCAN+SOC single point with band energies (7 atoms, 72 k-points, with a search for the band edges over many further k-points): 11 s on 16 vCPUs (Intel Xeon).", "r²SCAN+SOC single point with independent-particle optics (7 atoms, 225 k-points, 6,075-point k-mesh for the optics, 72 empty bands): 17 min on 32 vCPUs (Intel Xeon).", "r²SCAN single point with independent-particle optics (7 atoms, 225 k-points, 6,075-point k-mesh for the optics, 67 bands): 2.1 min on 16 vCPUs (Intel Xeon).", "r²SCAN single point with independent-particle optics (7 atoms, 144 k-points, 36-point k-mesh for the optics, 67 bands, k·p interpolation between the k-points): 65 s on 4 vCPUs (Intel Xeon).", "Together these used 10 vCPU-hours."]}}